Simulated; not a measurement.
{"formula": "CaTe", "space_group": "Fm-3m", "property": "an insulator's quasiparticle gap, as photoemission measures it", "method": {"name": "G₀W₀, starting from the crystal as relaxed in r²SCAN+rVV10", "program": "dft", "settings": {"start": "PBE"}, "as_run": ["G₀W₀ from PBE, by the DFT code, on the structure that r²SCAN+rVV10 relaxed in the DFT code, with the screening's full dependence on frequency and without spin–orbit coupling or phonons."], "by_quantity": ["band gap, least direct gap: G₀W₀ from PBE"], "in_general": "One step of many-body perturbation theory corrects a starting functional's band edges for screened exchange and correlation. Excitons, phonons and spin–orbit coupling, which usually lower absorption edges, are left out. Started from r²SCAN it averaged 0.1 eV above 24 simple solids' measured gaps, and started from HSE06 0.3, scattering by 0.2. From r²SCAN, shallow filled d levels left gaps too narrow, by 1.4 eV in CuCl and 0.5 in ZnO, probably partly because our basis is incomplete. The DFT code calculates the quasiparticle levels. Our own scripts extrapolate them in plane waves and k-points, interpolate the corrections onto the crystal's denser bands, and for heavy atoms may estimate spin–orbit coupling from its effect in r²SCAN.", "caveats": ["One step of GW depends on its start. From PBE it usually leaves gaps too narrow, most with shallow filled d levels, or where it more than doubles PBE's gap."]}, "notes": ["G₀W₀ from PBE, by the DFT code, on the structure that r²SCAN+rVV10 relaxed in the DFT code, with the screening's full dependence on frequency and without spin–orbit coupling or phonons."], "values": {"band_gap_by_G₀W₀_from_PBE_in_eV": 2.98, "least_direct_gap_by_G₀W₀_from_PBE_in_eV": 4.13, "excess_of_the_least_direct_gap_over_the_band_gap_by_G₀W₀_from_PBE_in_eV": 1.15}, "structure": {"cell": {"a": 6.348}, "sites": [["Ca", "4a", 0, 0, 0], ["Te", "4b", 0.5, 0.5, 0.5]], "relaxed_in": "r²SCAN+rVV10", "starting_structure": "a measured one from the Crystallography Open Database"}, "notes_on_the_results": {"notes": ["Band gap by G₀W₀: 2.98 eV, indirect, from Γ to X. The least direct gap is 4.13 eV, at X.", "In PBE, G₀W₀'s two edge states lie 1.51 eV apart. With bare exact exchange in place of PBE's exchange and correlation they would lie 7.9 eV apart, so screening takes back 4.9 eV. The quasiparticles' weights Z are 0.78 at the top and 0.79 at the bottom.", "Convergence: 128 k-points, with the screening and the empty bands cut off at 100 eV, give an unconverged 2.84 eV. Extrapolating the mesh, from 64 and 128 points, changes that by +0.04 eV. Extrapolating the basis, by runs with harder PAW files and cutoffs of up to 600 eV on a coarser mesh, changes it by +0.10 eV. The numerical error is about ±0.06 eV, mostly from the basis.", "Spin–orbit coupling narrows r²SCAN's gap by 0.28 eV."], "on_the_method": {"caveats": ["The numerical error is about ±0.06 eV, mostly from the basis."], "uncertainty_of_the_calculation": {"band gap": "0.06 eV"}}}, "run_times": {"this_calculation": ["G₀W₀@PBE quasiparticle energies with their ground state, 6 runs (2 atoms): from 2 s (2×2×2 k-mesh, 158 bands, 100 eV screening cutoff) to 3.9 min (2×2×2 k-mesh, 2,147 bands, 600 eV screening cutoff) on 4 vCPUs (AMD EPYC), summing to 5.6 min.", "r²SCAN+rVV10 single point with band energies (2 atoms, 5×5×5 k-mesh, bands at 9 k-points): 2 s on 4 vCPUs (AMD EPYC).", "r²SCAN single point, 2 runs (2 atoms): 1 s (5×5×5 k-mesh) and 1 s (9×9×9 k-mesh) on 4 vCPUs (AMD EPYC).", "r²SCAN single point with band energies, 4 runs (2 atoms, 5×5×5 k-mesh): from 1 s (bands at 48 k-points) to 2 s (bands at 4 k-points) on 4 vCPUs (AMD EPYC), summing to 5 s.", "r²SCAN+SOC single point with band energies (2 atoms, 5×5×5 k-mesh, with a search for the band edges over many further k-points): 7 s on 4 vCPUs (AMD EPYC).", "Together these used 24 vCPU-minutes."]}}